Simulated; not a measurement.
{"formula": "Cs2Br5Cl12", "space_group": "C2/m", "property": "magnetic ground state among collinear orders", "method": {"name": "r²SCAN+rVV10", "program": "dft", "known_error": "On insulators without a U in our tests, it told rightly whether a magnet has a net moment or is an antiferromagnet in 124 of 135, missed measured ordered moments by 0.4 μB on average, and gave an order to 9 of 22 that really have none. Its competing phases and elements may have used any of our builds. Put on one zero, their energies agreed within 0.13 meV per atom in nine of ten, but about one magnetic run in fifty ended in another state."}, "notes": ["The moments are spins alone, and a site's is that within a sphere whose radius is about 0.4 of its atom's shortest bond.", "A label such as Br1 counts that element's sites, in the structure's order.", "DFT overbinds the Cl₃⁻ ion. In our test of the free ion, Cl⁻ and Cl₂ bind by 1.07 eV in CCSD(T), but by 1.50 in r²SCAN and 1.29 in HSE06. So a crystal that holds it can seem more stable than it is, by about that difference for each ion. In our tests on three salts of Br₃⁻ and I₃⁻, which are measured from the solid halogens, r²SCAN and HSE06 differed by under 0.1 eV, against 0.6 to 0.7 for those of F₃⁻."], "caution": "Some of these results are doubtful; see the notes after them.", "structure": {"cell": {"a": 11.103, "b": 12.783, "c": 8.986, "beta": 110.83}, "sites": [["Cs", "4g", 0, 0.221, 0], ["Br", "2c", 0, 0, 0.5], ["Br", "4i", 0.0973, 0, 0.2902], ["Br", "4i", 0.406, 0, 0.1691], ["Cl", "4i", 0.2049, 0, 0.9638], ["Cl", "4i", 0.3912, 0, 0.5966], ["Cl", "8j", 0.1721, 0.2835, 0.7223], ["Cl", "8j", 0.2299, 0.3405, 0.3335]], "relaxed_in": "r²SCAN+rVV10", "starting_structure": "a calculated one from the Alexandria database"}, "values": {"magnetic_order": "antiferromagnetic", "kind_of_order_is_decided_in_this_method": true, "net_moment_μB_per_formula_unit": 0.0, "site_moments_μB": {"Br1": [0.21, -0.21], "Br2": [0.14, -0.14]}, "list_of_orders": [{"order": "the ground state's order (spins opposed in all of the Br1–Br1 pairs at 8.47 Å and all at 8.99 Å)", "energy_meV_per_magnetic_atom": -3.0}, {"order": "spins opposed in half of the Br1–Br1 pairs at 8.47 Å and none at 8.99 Å", "energy_meV_per_magnetic_atom": -3.0}, {"order": "spins opposed in none of the Br1–Br1 pairs at 8.47 Å and all at 8.99 Å", "energy_meV_per_magnetic_atom": -2.7}, {"order": "spins opposed in half of the Br1–Br1 pairs at 8.47 Å and all at 8.99 Å", "energy_meV_per_magnetic_atom": -0.5}, {"order": "parallel spins", "energy_meV_per_magnetic_atom": 0}]}, "ground_state": {"method": "r²SCAN+rVV10", "program": "dft", "energy_above_hull_meV_per_atom": 71}, "notes_on_the_results": {"notes": ["By their coarse meshes of k-points, the list's energies can be several meV off.", "The crystal's relaxation moved far from the starting structure.", "Spins are parallel out to 2.48 Å, and opposed in all of the Br2–Br2 pairs at 4.88 Å and in none at 4.97 Å.", "This is the lowest state found from 11 collinear starts. The list's distances and energies, per magnetic atom, are from rougher runs with fewer k-points, on the structure relaxed from parallel spins. With the full k-points, and relaxed only where that promised a gain, this state lies 3.0 meV per magnetic atom below parallel spins. Relaxing this order promised next to no gain, so its structure is the one to which the parallel start relaxed. The list leaves out further states, from −0.5 up. The atoms that count as magnetic here are 3/5 of the Br.", "In r²SCAN+rVV10, a gap as narrow as this crystal's is often half the real one, or less."]}}